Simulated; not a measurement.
{"step": "AlH2(Me-amd)* → AlH(Me-amd)* + H*", "abbreviations": {"Me-amd": "N,N'-dimethylacetamidinate, C4H9N2"}, "face": "CoAl(110)", "about": "Part of a network of reactions for the thermal atomic layer deposition of CoAl on itself. The slab was cut from the crystal at rev-vdW-DF2's lattice (a = 2.839 Å), and is 6.2 Å thick, with its lowest 50% of atoms held and Al and Co outermost. It's the face that NiAl and RhAl have lowest in rev-vdW-DF2, and its surface energy is 5% above that of CoAl's own lowest, (210), at the middle of the film's range of chemical potentials. In rev-vdW-DF2's tests of this slab with Cl, CO and an adatom, a finer k-mesh than the energies' moved an energy of adsorption by up to 0.02 eV (0.8%), a wider cell (where the site was the same) by 0.006 eV (0.3%), and more held layers by 0.04 eV (1.9%), where the percentages are of those energies' mean size. The clean slab has no moment in rev-vdW-DF2, but r²SCAN+rVV10 has a magnetic state that is 41 meV an atom lower, which isn't used.", "method": "Plane-wave PAW DFT in our DFT code. rev-vdW-DF2 made the structures and vibrations, from starts that learned potentials proposed, and r²SCAN+rVV10, optB88-vdW and RPBE are single points on those structures. optB88-vdW is close kin to rev-vdW-DF2, so their agreement shows little, and RPBE has no dispersion, so it binds large fragments too weakly. A star marks what is adsorbed. Each fragment is alone in its cell on a clean face, where a film that grows is crowded and rough. Energies are electronic, with no zero-point energy unless they say so. The slab is Al32Co32, with its lowest 32 atoms held, in a cell of 0.91 nm² by 25 Å, with a dipole correction. Its k-mesh is 2×2 shifted for structures and 3×3 shifted for energies, which are extrapolated from a Gaussian smearing of 0.2 eV. Each energy had a search for lower electronic states. rev-vdW-DF2's also tested for a magnet, and the other methods have spin only where it found one. Wavenumbers are with the slab held still, so by the reduced mass the stretch of a bond to one of its atoms is too low, by up to about half where that atom is much the lighter. Reactants and products are each at their lowest found, and apart, from runs that aren't among those timed here. Free molecules and solids were relaxed in rev-vdW-DF2 too, in cells and meshes of their own, and each method has one cutoff for them and the slab. Atoms count as bonded within 1.22 times the sum of their covalent radii plus 0.1 Å, and hollows of different stacking aren't told apart.", "search": "The learned potential PET-MAD began 18 scans and 40 guesses with the bonds half made, and refined the lowest, which it also tried at 24 other places. Another learned potential climbed from 32 copies of the lowest tops. DFT tried 3 of the lowest paths, and a lower one may exist. Moves between sites and conformers are taken to be faster than the step. One calculator jumped between all these structures, which is the likely cause of any warning on its trajectory's energy.", "known_errors": ["Against 15 barriers of small molecules on Ru, Rh, Ir and NiAl, derived from measurements (three are those of functionals that match molecular beams, one of them RPBE), the mean absolute error was 0.41 eV (46% of the mean size) in rev-vdW-DF2, 0.50 (55%) in r²SCAN+rVV10, 0.35 (39%) in optB88-vdW and 0.16 (18%) in RPBE. On average rev-vdW-DF2 put the 7 from the gas 0.56 eV (77%) too low, the 5 splittings on the surface 0.29 eV (31%) too low and the 3 recombinations 0.28 eV (22%) too high. In rev-vdW-DF2, 29 differences between them of over 0.2 eV (0.87 on average) were 58% off, and 86% had the right sign. So rev-vdW-DF2 missed our pass mark (0.2 eV and 25%, with differences under 50% off and 85% right in sign). RPBE met it. Trends between faces are barely tested. No measured case had a halogen, a precursor or a large ligand, or was on Mo or a silicide.", "In all 26 whole reactions that were checked against tabulated enthalpies (of metal halides, carbonyls and RuO₄), all four methods put the way from the gaseous precursor to the film too far uphill, by a mean 1.6 to 1.9 eV a molecule (47% to 57% of the mean size). Their spread doesn't show this error, and how it's shared among the steps is unknown.", "A random 162 steps were searched again on PET-MAD alone, about three times as hard and from another seed. In rev-vdW-DF2 its top was over 0.1 eV lower (about 14% of a typical barrier) in 24, and that much higher in 11. Only 10 of the lower ones were converged saddles that lead to the products, and those were at most 0.5 eV lower.", "As a test of the program alone, VASP made r²SCAN+rVV10 single points on the same structures for 1099 steps of smaller fragments without spin. Its barriers differed from our DFT code's by a mean 0.004 eV (0.6% of their mean size), and by at most 0.03."], "outcome": "The top is a saddle that was converged on DFT's forces, with a negative curvature along its mode. DFT relaxations from its two sides gave the structures before and after it. Those could stop at 0.05 eV/Å, so either may be a shelf and no true minimum.", "top_above_the_reactants_eV": {"rev-vdW-DF2": 0.03, "r²SCAN+rVV10": 0.04, "optB88-vdW": 0.04, "RPBE": 0.04, "range": "0.01 eV, of values near zero (0.01 eV without RPBE)"}, "top_above_the_free_molecule_eV": {"rev-vdW-DF2": -3.69, "r²SCAN+rVV10": -4.21, "optB88-vdW": -3.54, "RPBE": -2.78, "range": "1.43 eV, 40% of their mean size (0.67 eV without RPBE)", "signs": "agree"}, "reaction_energy_eV": {"rev-vdW-DF2": -0.11, "r²SCAN+rVV10": -0.08, "optB88-vdW": -0.09, "RPBE": -0.1, "range": "0.03 eV, of values near zero (0.03 eV without RPBE)", "signs": "agree"}, "rates": {"about": "By transition-state theory, at kT/h over the highest in free energy of the top and the two sides, with no tunnelling, diffusion or count of equivalent paths. Where two fragments meet, a constant is per site, and is to be multiplied by both coverages. The adsorbate's atoms vibrate harmonically on a rigid slab, with imaginary modes and those under 50 cm⁻¹ raised to that, which understates the entropy of what is loosely bound.", "°C": [200, 300, 400], "forward": "In every method its free energy only falls, so it's at the theory's ceiling of kT/h, about 1e13 per s.", "backward": {"rev-vdW-DF2_zero_point_change_to_the_top_eV": -0.03, "rev-vdW-DF2_prefactor_over_the_top_at_300_°C_per_s": "1.1e+13", "log10_rate_constant_per_s": {"rev-vdW-DF2": [11.6, 11.9, 12.1], "r²SCAN+rVV10": [11.9, 12.1, 12.3], "optB88-vdW": [11.8, 12.0, 12.3], "RPBE": [11.6, 11.9, 12.2], "range": [0.3, 0.2, 0.2], "range_without_RPBE": [0.3, 0.2, 0.2]}}, "from_the_gas": {"about": "Of an ideal gas that is trapped at every collision, and then either leaves or takes this step, on 15 sites a nm².", "collisions_per_site_and_s_at_10_Pa": [7600.0, 6900.0, 6300.0], "log10_chance_per_collision": {"rev-vdW-DF2": [0.0, 0.0, 0.0], "r²SCAN+rVV10": [0.0, 0.0, 0.0], "optB88-vdW": [0.0, 0.0, 0.0], "RPBE": [0.0, 0.0, 0.0], "range": [0.0, 0.0, 0.0], "range_without_RPBE": [0.0, 0.0, 0.0]}}}, "in_rev-vdW-DF2": {"apart": {"AlH2(Me-amd)*": "Al to 2 Al and 2 Co; H to 1 Co (×2)", "AlH(Me-amd)*": "Al to 2 Al and 2 Co; H to 1 Co", "H*": "H to 2 Co"}, "along_the_path": {"before": {"eV_against_the_top_on_the_structures_mesh": -0.03, "parting_Al1–H17_Å": 1.97, "bonded": "Al to 2 Al and 2 Co; H to 1 Co (×2)"}, "top": {"eV_against_the_top_on_the_structures_mesh": 0.0, "parting_Al1–H17_Å": 2.28, "bonded": "Al to 2 Al and 2 Co; H to 1 Co (×2)"}, "after": {"eV_against_the_top_on_the_structures_mesh": -0.11, "parting_Al1–H17_Å": 2.91, "bonded": "Al to 2 Al and 2 Co; H to 2 Co; H to 1 Co"}}, "at_the_top": {"bonds_to_the_slab_Å": {"Al1–Co(s)": [2.35, 2.39], "Al1–Al(s)": [2.82, 2.84], "H17–Co(s)": [1.54], "H18–Co(s)": [1.54]}, "own_bonds_Å": {"Al1–N6": 1.93, "C2–N6": 1.45, "Al1–C7": 2.35, "N6–C7": 1.34, "C7–C8": 1.5, "Al1–N12": 1.93, "C7–N12": 1.34, "N12–C13": 1.45, "Al1–H18": 1.93}, "bader_charge_e": 0.51, "bader_charges_e": {"Al1": 2.07, "C2": 0.37, "N6": -1.36, "C7": 0.98, "C8": 0.02, "N12": -1.36, "C13": 0.36}, "work_function_eV": {"clean": 5.0, "with_it": 3.26}, "d_band_centre_of_the_bonded_atoms_when_clean_eV": -0.72, "largest_move_of_a_slab_atom_Å": 0.16, "wavenumbers_cm-1": "407i 13 37 40 49 91 97 117 121 138 147 156 199 248 263 282 297 337 508 558 581 590 733 801 937 1011 1064 1087 1107 1128 1142 1255 1347 1385 1404 1418 1427 1442 1443 1444 1447 1496 1515 1725 1727 2888 2891 2932 2936 2953 2992 2999 3013 3053", "structure_Å": "Al1 0.00 0.00 1.82; C2 2.12 -1.19 3.93; H3 2.63 -1.68 3.10; H4 2.83 -0.50 4.41; H5 1.84 -1.97 4.67; N6 0.95 -0.50 3.41; C7 0.12 0.24 4.15; C8 0.27 0.47 5.62; H9 1.07 1.20 5.80; H10 -0.66 0.85 6.06; H11 0.56 -0.46 6.13; N12 -0.83 0.78 3.38; C13 -1.86 1.69 3.83; H14 -1.44 2.62 4.24; H15 -2.48 1.97 2.96; H16 -2.52 1.24 4.58; H17 1.34 1.74 1.20; H18 -1.08 -1.55 1.44; Al(s) 1.66 -1.27 -0.11; Al(s) -1.73 1.13 -0.11; Co(s) -0.85 -1.23 -0.05; Co(s) 0.80 1.11 -0.10"}}, "notes": ["No barrier was sought between the gas and its adsorbed state."], "run_times": ["a search for a fragment's poses with the learned potential PET-MAD (82 atoms): 644 s on 16 vCPUs (AMD EPYC).", "a search for a step's saddles with the learned potential PET-MAD (82 atoms): 445 s on 16 vCPUs (Intel Xeon).", "rev-vdW-DF2 search for a saddle and its ends in our DFT code, with the learned potential PET-MAD choosing the steps, 2 runs (82 atoms): 318 to 494 s each on 16 vCPUs (AMD EPYC, Intel Xeon).", "rev-vdW-DF2 relaxation of a slab in our DFT code (64 atoms): 17 s on 16 vCPUs (AMD EPYC).", "rev-vdW-DF2 single point on a slab in our DFT code, with a search for lower electronic states, 3 runs (64 to 82 atoms): 11 to 835 s each on 16 vCPUs (AMD EPYC, Intel Xeon).", "r²SCAN+rVV10 single point on a slab in our DFT code, with a search for lower electronic states, 2 runs (64 to 82 atoms): 66 to 127 s each on 16 vCPUs (AMD EPYC).", "optB88-vdW single point on a slab in our DFT code, with a search for lower electronic states, 2 runs (64 to 82 atoms): 23 to 103 s each on 16 vCPUs (AMD EPYC, Intel Xeon).", "RPBE single point on a slab in our DFT code, with a search for lower electronic states, 2 runs (64 to 82 atoms): 18 to 32 s each on 16 vCPUs (AMD EPYC, Intel Xeon).", "searches for saddles and their ends with a learned potential, and not DFT (82 atoms): 38 s on one shared H100.", "rev-vdW-DF2 force constants of an adsorbate by finite differences in our DFT code, 3 runs (82 atoms): 363 to 1,076 s each on 16 vCPUs (AMD EPYC, Intel Xeon)."]}